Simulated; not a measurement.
{"formula": "LiUBrF4", "space_group": "C2/m", "property": "magnetic ordering temperature, exchange couplings and magnons", "method": {"name": "r²SCAN+U (U = 1 eV on uranium) fit to collinear orders' energies, with a classical Monte Carlo", "program": "The DFT code and UppASD 6.0.2", "known_error": "Our tests had too few crystals with such spins to give its error."}, "notes": ["The couplings are from the energies of collinear orders, with the relaxed crystal held. 16 runs were made, in cells of up to 28 atoms. The k-meshes have 24 to 48 points.", "The Curie–Weiss temperature is much rougher than an ordering temperature, and can have the wrong sign where couplings compete.", "With the same couplings, quantum spins S would have mean-field and Curie–Weiss temperatures (S + 1)/S times as large as these classical ones.", "With a U the couplings and magnons may still be too strong. Classical spins order too low, which can hide that in the temperature.", "The remaining notes are on the crystal's structure and ground state.", "The ground state's moments on uranium are the spins alone, without the orbital moments that spin–orbit coupling brings. The real moments on uranium, and their order, may be quite different, or they may vanish.", "In our tests on UO₂, CeO₂ and CeF₃, the gap in r²SCAN+U was about 1 to 3 eV too narrow (against the measured gaps in Chen and Kaltsoyannis, J. Phys. Chem. C 126, 11426, 2022; Lukens et al., Chemical Science, 2023; and Itoh et al., Journal of Luminescence, 2009).", "r²SCAN+U can choose the wrong magnetic order, or give one to a crystal that really has none."], "caution": "Some of these results are doubtful; see the notes after them.", "structure": {"cell": {"a": 10.553, "b": 7.135, "c": 7.034, "beta": 107.78}, "sites": [["Li", "4i", 0.1316, 0, 0.2767], ["U", "4i", 0.2618, 0, 0.8717], ["Br", "4i", 0.4951, 0, 0.246], ["F", "4i", 0.0524, 0, 0.8165], ["F", "4i", 0.194, 0, 0.549], ["F", "8j", 0.2088, 0.1878, 0.1415]], "relaxed_in": "r²SCAN+U (U = 1 eV on uranium)", "starting_structure": "a calculated one from the Alexandria database"}, "values": {"neel_temperature_K": null}, "ground_state": {"method": "r²SCAN+U", "program": "dft", "energy_above_hull_meV_per_atom": 35, "magnetic_order": "antiferromagnetic"}, "notes_on_the_results": {"notes": ["Because of the f moments of U, none of the figures below is given as a value.", "They are fitted to E = −Σ J e·e over pairs of unit vectors, so a positive J favours parallel spins. There are 7 couplings, out to 7.0 Å, which take in those of longer bonds. Of the couplings, 5 are too small to tell from none, and taken as none. The fit misses the energies by 0.02 meV per spin, where those energies span 0.91 meV per spin. The spins are U 2.0 μB, by the orders' net moments. Spin–orbit coupling is left out, and the functional describes the f moments of U badly, so what follows may be far from the truth.", "The chief couplings in meV, each with the first atom's number of such neighbours and how their spins lie: U–U −0.39 (2 at 4.04 Å, opposed), −0.10 (1 at 4.80 Å, opposed).", "All of one atom's couplings add up to: U +0.89 meV. In such a sum each counts as positive where it favours this order. In the model, parallel spins lie 0.89 meV per spin above this order, with the structure held.", "In the model this order is stable against every small turn, so no spiral, canting or other order lies lower.", "In a classical Monte Carlo (UppASD) it orders at 0.96 K, against 3.4 K in mean field. In one direction its order has next to no stiffness, since its layers or chains are hardly coupled or since couplings cancel, and a lone layer or chain of such spins never quite orders. So the Monte Carlo's figure is only an estimate: the temperature at which the order spreads across the finite sample that was simulated, or across one of its layers. Whether and where the real crystal orders would depend on its anisotropy and on quantum fluctuations, which are left out. The Curie–Weiss temperature is −3.4 K for these classical spins.", "Magnons, by UppASD's linear spin-wave theory without anisotropy: their band is 0.88 meV wide, and long waves travel at 0.45 km/s in the fastest direction. The long waves' speed in the slowest direction couldn't be settled."]}, "run_times": {"this_property": ["r²SCAN+U single point, 2 runs (14 atoms, 48 k-points, spin-polarised): 2.0 to 3.2 min each on 4 vCPUs (Intel Xeon).", "r²SCAN+U single point, 14 runs (28 atoms, spin-polarised): from 34 s to 2.2 min (both of those: 24 k-points) on 16 vCPUs (Intel Xeon), summing to 19 min.", "UppASD, classical Heisenberg Monte Carlo temperature scan with the model's ground state and spin waves (2 spins and 3 couplings per cell, supercells of some thousands of spins): 22 s on 16 vCPUs (Intel Xeon).", "Together these used 5.5 vCPU-hours."]}}